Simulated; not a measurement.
{"material": "amorphous SiO₂/largely crystalline HfO₂ with an oxide layer of 75% Ba and 25% Sc", "family": "dipole layers between amorphous silica and largely crystalline hafnia", "design": {"dopant": "Ba", "codopant": "Sc", "share": 25}, "added_cations_1e14_per_cm2": {"Ba": 5.44, "Sc": 1.81}, "method": "Learned potentials made this structure. NEP89 quenched the two films, and PET-MAD relaxed them, and then, with every mass set to 25 u, melted the middle of the stack at 5000 K, held it at 3200 K for 4.5 ps, cooled it to 1400 K in 9 ps and then to 100 K, and relaxed it. r²SCAN at 500 eV (PAW, Γ point, dipole correction) then relaxed it for up to 12 steps, towards 0.12 eV/Å. Atoms tagged 0 stayed where the potentials put them, and those tagged 2 moved as one body. The undoped stacks' and crystalline oxides' values were calculated beforehand in the DFT code, with the same PAW files. A threshold shift is the vacuum step of a blank, which is the same stack with a layer of HfO₂, less this stack's.", "check_against_measurements": "This method missed its check: for six elements, differences between mean shifts were 0.32 V off, where 0.25 was allowed and predicting no change gives 0.44. That supports a large change's direction, and not its size. The other quantities are unchecked. No measured shift was compared for Ba. Measured with Sc alone, in other stacks: −0.05 V for a whole film of its oxide, with fixed charge taken out (Adachi et al., ECS Transactions 11(4), 157, 2007).", "limits": "There is no silicon channel, gate metal or fixed charge, and the layer was put at the interface by hand. The potentials have no explicit long-range electrostatics. PET-MAD's energies favour large dipoles more than r²SCAN's do, so it probably exaggerates differences between layers. The slab's free faces can set its gap. The melt's height is fixed by an assumed volume for each oxide, which the added thickness mostly repeats.", "note": "This is one small glass. Its step scatters from glass to glass by 0.6 to 1.2 V, depending on the layer, so only the mean of many is a prediction. A state's shares are as the DFT code divides it among the atoms, and another division would give other shares.", "zero_of_the_shifts": "The blank only adds HfO₂ to HfO₂, which should shift nothing, yet its vacuum step lies 0.26 ± 0.05 V from that of the stack with no layer, for an unknown cause. So the zero of these shifts is unsure by about that much, and those from the blank were mostly more negative than the measured ones.", "threshold_shift_of_all_cells_V": {"mean": -1.13, "standard_error": 0.088, "cells": 126, "mean_from_the_stack_with_no_layer": -0.873}, "r2SCAN": {"vacuum_step_hafnia_less_silica_eV": 0.258, "slab_gap_eV": 4.136, "highest_filled_state_shares": {"Si": 0.0, "O": 0.95, "Hf": 0.04, "Sc": 0.0, "Ba": 0.01}, "lowest_empty_state_shares": {"Si": 0.0, "O": 0.4, "Hf": 0.54, "Sc": 0.05, "Ba": 0.01}, "threshold_shift_V": -0.654, "largest_force_left_eV_per_angstrom": 0.069, "dopants": {"Ba": {"effective_coordination_number": 6.32, "oxygen_bond_angstrom": 2.714, "share_of_its_oxygens_on_Si": 0.68, "share_of_its_oxygens_on_Hf": 0.43}, "Sc": {"effective_coordination_number": 4.95, "oxygen_bond_angstrom": 2.08, "share_of_its_oxygens_on_Si": 0.2, "share_of_its_oxygens_on_Hf": 0.7}}, "Si_O_Si_bridges": 41, "oxygens_on_one_Si": 14, "O_O_bonds": 0}, "structure_from_the_learned_potentials": {"cell_angstrom": [10.5, 10.5, 30.0], "elements": "Si O O Si Si Si Si O O Si Si O Si O O O O O O Si O O Si O O O O Si O Si O Si O O O O O O Si O O O Si O Si O Si Si O Si O Si Si O O Si O O O O O O O Si O Si O O O O O O O O O O Hf O O O O O O Hf Hf O Hf Hf Hf Hf O Hf O O Hf Hf Hf O O O O O O Hf Hf O O O O O O O Hf O O Hf O O O O O Hf O Hf O O O O O O O Hf O Hf O Hf Hf O O O Hf O Hf Hf Sc Ba O Ba Sc Ba O Ba O O O Ba O O Ba O O", "tags": "11100111110010101000110110011010100010101011100001110010100110110111010111121121121111111211121121112122112111212211122121112212122112112111221111111111111111111", "positions_angstrom": [[5.646, 9.664, 15.213], [4.412, 4.82, 10.301], [1.648, 9.818, 14.137], [3.596, 3.694, 6.403], [5.059, 10.08, 8.222], [9.338, 3.272, 11.569], [2.369, 7.009, 11.746], [9.646, 1.678, 11.439], [0.6, 3.584, 15.195], [0.564, 9.029, 13.309], [6.963, 6.134, 7.99], [6.933, 4.547, 8.28], [0.165, 0.484, 10.991], [4.485, 0.013, 5.012], [5.845, 6.494, 11.703], [4.47, 0.942, 7.526], [3.052, 2.218, 13.121], [0.477, 1.61, 7.67], [4.698, 9.013, 7.075], [1.615, 8.083, 6.861], [3.418, 6.029, 12.507], [10.207, 5.811, 9.128], [4.222, 6.594, 6.355], [0.126, 4.213, 11.203], [8.169, 3.641, 10.497], [10.227, 4.294, 7.012], [6.672, 10.283, 8.389], [4.335, 9.425, 10.978], [5.351, 4.316, 12.882], [5.058, 1.201, 6.009], [8.945, 3.611, 13.066], [3.952, 9.093, 5.611], [10.151, 0.011, 9.54], [4.401, 7.62, 5.075], [2.312, 8.982, 5.652], [0.42, 6.954, 6.789], [3.228, 8.304, 11.319], [8.428, 6.353, 7.287], [4.373, 3.398, 9.503], [5.656, 6.439, 7.098], [1.691, 0.851, 11.18], [4.059, 3.789, 7.95], [3.101, 1.538, 11.698], [3.422, 2.436, 10.368], [7.264, 3.272, 9.203], [4.502, 2.638, 5.558], [7.608, 0.792, 7.49], [0.862, 3.185, 7.487], [8.03, 2.126, 8.362], [6.763, 7.545, 10.878], [9.8, 8.679, 14.324], [0.817, 4.949, 9.93], [9.959, 5.845, 7.528], [2.048, 3.235, 6.386], [10.327, 9.805, 12.069], [10.395, 0.1, 7.923], [6.894, 7.043, 9.338], [1.39, 3.783, 8.913], [3.802, 5.15, 5.754], [4.087, 9.782, 9.434], [4.196, 0.298, 11.799], [8.996, 0.065, 7.061], [1.137, 7.579, 12.684], [4.752, 5.284, 11.809], [0.916, 9.347, 7.662], [1.257, 4.943, 15.801], [5.833, 2.679, 9.643], [5.89, 8.951, 10.967], [6.688, 1.162, 6.174], [1.794, 6.098, 10.532], [2.917, 7.122, 7.27], [8.088, 7.837, 11.69], [3.427, 10.494, 20.78], [1.673, 3.361, 20.237], [9.244, 2.431, 17.404], [6.831, 0.234, 24.988], [5.585, 3.051, 18.967], [6.791, 10.293, 18.261], [8.761, 6.011, 23.348], [9.633, 2.479, 19.969], [7.577, 4.6, 15.437], [10.025, 3.97, 22.606], [10.46, 5.417, 20.088], [7.679, 1.124, 16.782], [9.53, 7.001, 19.145], [4.186, 2.625, 20.725], [4.791, 9.837, 17.851], [5.85, 6.677, 20.057], [0.329, 2.361, 21.695], [5.358, 5.811, 23.857], [7.541, 7.122, 18.879], [5.666, 2.307, 22.115], [2.554, 7.059, 18.408], [3.671, 9.402, 23.816], [7.07, 10.272, 20.258], [10.428, 5.902, 22.082], [7.697, 7.589, 22.641], [3.664, 3.308, 18.178], [5.083, 0.555, 15.874], [6.542, 2.702, 17.311], [6.743, 4.812, 24.831], [7.265, 9.798, 15.61], [0.463, 7.512, 23.112], [5.591, 9.853, 23.797], [2.722, 8.501, 19.789], [6.68, 8.447, 21.044], [7.505, 2.677, 22.898], [6.248, 6.126, 22.005], [4.025, 5.383, 20.001], [6.503, 4.815, 19.33], [2.083, 2.474, 22.732], [3.534, 7.713, 21.442], [2.835, 0.546, 22.56], [6.156, 7.882, 23.968], [9.178, 7.439, 21.198], [8.887, 8.581, 16.149], [10.165, 7.962, 17.539], [6.476, 0.266, 22.18], [4.717, 4.098, 22.834], [4.848, 8.322, 19.139], [3.604, 6.542, 24.359], [3.116, 4.29, 21.457], [5.185, 5.641, 17.135], [10.138, 0.859, 18.838], [8.64, 9.268, 23.259], [9.984, 0.802, 22.703], [1.327, 4.694, 17.464], [8.996, 2.398, 24.937], [9.023, 10.152, 20.231], [1.932, 5.637, 22.325], [4.551, 1.288, 23.384], [10.421, 3.874, 18.657], [7.874, 1.735, 14.908], [8.273, 0.927, 23.818], [0.769, 8.38, 20.25], [10.314, 9.29, 21.899], [8.397, 4.054, 24.033], [1.225, 1.803, 18.059], [1.018, 0.716, 20.478], [6.64, 1.859, 20.292], [2.554, 7.67, 23.115], [1.55, 9.601, 22.864], [2.79, 1.549, 19.368], [3.393, 5.288, 17.889], [7.267, 5.518, 17.309], [1.961, 8.079, 16.156], [4.808, 8.612, 16.17], [2.11, 1.505, 15.364], [8.999, 3.344, 15.125], [7.647, 10.289, 12.664], [2.882, 5.28, 15.717], [9.133, 6.186, 13.371], [2.751, 9.945, 18.209], [5.586, 9.172, 13.722], [9.184, 5.262, 17.964], [5.36, 6.542, 14.643], [0.398, 6.191, 15.302], [4.627, 1.132, 18.648], [5.371, 3.031, 14.922], [7.666, 7.118, 15.972], [9.315, 10.394, 17.199]]}, "structure_after_r2SCAN": {"cell_angstrom": [10.5, 10.5, 30.0], "elements": "Si O O Si Si Si Si O O Si Si O Si O O O O O O Si O O Si O O O O Si O Si O Si O O O O O O Si O O O Si O Si O Si Si O Si O Si Si O O Si O O O O O O O Si O Si O O O O O O O O O O Hf O O O O O O Hf Hf O Hf Hf Hf Hf O Hf O O Hf Hf Hf O O O O O O Hf Hf O O O O O O O Hf O O Hf O O O O O Hf O Hf O O O O O O O Hf O Hf O Hf Hf O O O Hf O Hf Hf Sc Ba O Ba Sc Ba O Ba O O O Ba O O Ba O O", "tags": "11100111110010101000110110011010100010101011100001110010100110110111010111121121121111111211121121112122112111212211122121112212122112112111221111111111111111111", "positions_angstrom": [[5.448, 9.354, 15.064], [4.416, 4.824, 10.24], [1.531, 9.56, 14.203], [3.596, 3.694, 6.403], [5.059, 10.08, 8.222], [9.309, 3.166, 11.558], [2.347, 6.947, 11.722], [9.639, 1.587, 11.396], [0.467, 3.1, 15.153], [0.458, 8.829, 13.306], [6.963, 6.134, 7.99], [6.933, 4.547, 8.28], [0.154, 0.382, 10.993], [4.485, 0.013, 5.012], [5.962, 6.33, 11.718], [4.47, 0.942, 7.526], [2.972, 2.079, 13.14], [0.477, 1.61, 7.67], [4.698, 9.013, 7.075], [1.615, 8.083, 6.861], [3.463, 6.018, 12.453], [10.186, 5.787, 9.129], [4.222, 6.594, 6.355], [0.076, 4.141, 11.194], [8.138, 3.594, 10.503], [10.227, 4.294, 7.012], [6.672, 10.283, 8.389], [4.294, 9.359, 10.972], [5.263, 4.144, 12.789], [5.058, 1.201, 6.009], [8.874, 3.418, 13.056], [3.952, 9.093, 5.611], [10.141, -0.058, 9.527], [4.401, 7.62, 5.075], [2.312, 8.982, 5.652], [0.42, 6.954, 6.789], [3.123, 8.284, 11.256], [8.428, 6.353, 7.287], [4.352, 3.376, 9.502], [5.656, 6.439, 7.098], [1.686, 0.76, 11.121], [4.059, 3.789, 7.95], [3.065, 1.47, 11.689], [3.405, 2.431, 10.397], [7.243, 3.265, 9.197], [4.502, 2.638, 5.558], [7.608, 0.792, 7.49], [0.862, 3.185, 7.487], [8.03, 2.126, 8.362], [6.76, 7.474, 10.881], [9.689, 8.403, 14.284], [0.776, 4.906, 9.944], [9.959, 5.845, 7.528], [2.048, 3.235, 6.386], [10.309, 9.714, 12.085], [10.395, 0.1, 7.923], [6.885, 7.022, 9.33], [1.39, 3.783, 8.913], [3.802, 5.15, 5.754], [4.086, 9.767, 9.426], [4.19, 0.25, 11.774], [8.996, 0.065, 7.061], [1.09, 7.423, 12.664], [4.766, 5.215, 11.763], [0.916, 9.347, 7.662], [1.101, 4.487, 15.702], [5.813, 2.652, 9.62], [5.825, 8.823, 10.944], [6.688, 1.162, 6.174], [1.792, 6.018, 10.519], [2.917, 7.122, 7.27], [8.097, 7.805, 11.652], [3.236, 9.973, 20.675], [1.485, 2.843, 20.155], [9.021, 2.018, 17.317], [6.643, -0.318, 24.889], [5.386, 2.575, 18.892], [6.596, 9.835, 18.136], [8.573, 5.458, 23.248], [9.447, 1.996, 19.885], [7.387, 4.229, 15.375], [9.837, 3.418, 22.507], [10.291, 4.922, 19.986], [7.457, 0.742, 16.68], [9.364, 6.524, 19.051], [3.991, 2.093, 20.63], [4.601, 9.375, 17.748], [5.651, 6.178, 19.967], [0.141, 1.82, 21.612], [5.17, 5.258, 23.758], [7.368, 6.646, 18.8], [5.473, 1.76, 22.023], [2.392, 6.608, 18.309], [3.483, 8.85, 23.716], [6.851, 9.72, 20.145], [10.237, 5.35, 21.989], [7.509, 7.036, 22.542], [3.462, 2.843, 18.086], [4.943, 0.243, 15.749], [6.328, 2.308, 17.215], [6.555, 4.26, 24.732], [7.073, 9.423, 15.465], [0.275, 6.959, 23.012], [5.403, 9.301, 23.698], [2.526, 8.04, 19.702], [6.491, 7.903, 20.964], [7.317, 2.125, 22.799], [6.046, 5.582, 21.893], [3.842, 4.852, 19.906], [6.34, 4.328, 19.245], [1.895, 1.921, 22.633], [3.327, 7.173, 21.325], [2.647, -0.007, 22.461], [5.968, 7.329, 23.868], [8.998, 6.9, 21.108], [8.699, 8.233, 16.088], [9.962, 7.539, 17.451], [6.288, -0.286, 22.081], [4.529, 3.545, 22.735], [4.676, 7.901, 19.068], [3.416, 5.99, 24.26], [2.932, 3.751, 21.372], [5.002, 5.252, 17.108], [9.927, 0.384, 18.771], [8.452, 8.716, 23.16], [9.796, 0.25, 22.604], [1.148, 4.26, 17.372], [8.808, 1.845, 24.838], [8.802, 9.635, 20.125], [1.744, 5.084, 22.226], [4.363, 0.736, 23.285], [10.243, 3.394, 18.566], [7.736, 1.396, 14.819], [8.085, 0.374, 23.719], [0.564, 7.872, 20.133], [10.118, 8.739, 21.823], [8.209, 3.501, 23.933], [1.003, 1.34, 17.968], [0.826, 0.201, 20.36], [6.423, 1.325, 20.181], [2.366, 7.117, 23.016], [1.362, 9.048, 22.764], [2.586, 1.064, 19.264], [3.203, 4.828, 17.815], [7.099, 5.076, 17.258], [1.737, 7.636, 16.07], [4.583, 8.293, 16.002], [2.094, 1.161, 15.436], [8.863, 3.007, 15.104], [7.575, 10.156, 12.684], [2.724, 4.83, 15.628], [8.828, 5.969, 13.38], [2.553, 9.471, 18.106], [5.401, 8.895, 13.565], [9.026, 4.806, 17.852], [5.198, 6.194, 14.677], [0.223, 5.711, 15.172], [4.412, 0.668, 18.516], [5.214, 2.725, 14.782], [7.5, 6.75, 15.906], [9.082, 9.991, 17.122]]}, "run_times": ["melt and quench of 2 cells with the learned potential PET-MAD, 64 runs (161 atoms): 2,143 to 4,355 s each on 4 vCPUs (AMD EPYC, Intel Xeon).", "r²SCAN relaxation, 127 runs (161 atoms): 105 to 1,159 s each on 16 vCPUs (AMD EPYC, Intel Xeon).", "HSE06 single point, 4 runs (161 atoms): 403 to 1,160 s each on 16 vCPUs (AMD EPYC, Intel Xeon)."]}